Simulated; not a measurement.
{"formula": "Ba2MgBiSb", "space_group": "Cmc2_1", "property": "surface energy and band edges", "of": {"face": "(0 2 1)", "terminations": ["half a plane of Ba, with half a plane of BaSb at 0.13 Å and BaBi at 2.30 Å beneath it as cut", "half a plane of BaSb, with half a plane of Ba at 0.13 Å and Sb at 1.63 Å beneath it as cut"]}, "method": {"name": "r²SCAN+rVV10 on a slab, with HSE06 for the band edges that are marked so", "program": "dft", "known_error": "We haven't tested such a face's values against measurement."}, "notes": ["The surface stress is rough: in our test on one face of a metal, it went from 0.8 to 1.9 N/m with the mesh and the thickness.", "The cut isn't flat, but goes round some atoms.", "The slab's two sides differ, so its energy and stress are their means, and any pair of numbers is in the order of the terminations.", "The slab is bare and stoichiometric. A learned potential (PET-OMat) chose its cut and starting positions, from which r²SCAN+rVV10 relaxed it, with its middle held. A reconstruction may have been missed.", "The remaining notes are on the crystal's structure and ground state.", "The ground state's two gaps alone don't show whether spin–orbit coupling has inverted the bands.", "Without spin–orbit coupling, the gap in r²SCAN+rVV10 of a compound of Pb, Bi or Po can be far wider than the real one, as it is in PbTe and Bi₂Te₃.", "With spin–orbit coupling a gap in r²SCAN+rVV10 is usually too narrow, unless the bands are inverted, so it needn't be nearer the real one than the gap without."], "caution": "Some of these results are doubtful; see the notes after them.", "values": {"mean_surface_energy_J_per_m2": 0.69, "ionisation_energy_eV": null, "electron_affinity_eV": null, "mean_tensile_surface_stress_averaged_over_directions_N_per_m": 0.0, "outer_atoms_move_out_from_slab_middle_A": [{"Ba": -0.23}, {"Ba": -0.34, "Sb": -0.18}]}, "structure": {"cell": {"a": 4.957, "b": 18.597, "c": 8.423}, "sites": [["Ba", "4a", 0, 0.033, 0], ["Ba", "4a", 0, 0.2022, 0.3171], ["Mg", "4a", 0, 0.4085, 0.145], ["Bi", "4a", 0, 0.1693, 0.7258], ["Sb", "4a", 0, 0.44, 0.7946]], "relaxed_in": "r²SCAN+rVV10", "starting_structure": "a calculated one from the Open Quantum Materials Database", "slab": {"atoms": 80, "thickness_A": 25.0, "surface_cell": {"a": 4.96, "b": 25.09, "gamma": 90.0}}}, "ground_state": {"method": "r²SCAN+rVV10", "program": "dft", "energy_above_hull_meV_per_atom": 5, "magnetic_order": "none"}, "notes_on_the_results": {"notes": ["Once relaxed, the slab seems to have an electric field inside, which tilts its levels from one face to the other. So its levels are unreliable, and aren't given as values.", "Relaxing moves Ba atoms by up to 1.3 Å, so the values are of a face that has rearranged, and may no longer end as it was cut.", "The slab has next to no gap, because its faces have states of their own or charge passes between them. Moments or a larger reconstruction could open a gap and lower the energy.", "The cut breaks 6.4 Ba–Sb (3.54 to 3.63 Å), 3.2 Ba–Bi (3.43 to 3.53 Å) and 1.6 Mg–Sb (3.01 to 3.09 Å) bonds per nm², besides 4.0 Ba–Mg (3.60 to 4.10 Å) and 3.2 Ba–Ba (4.13 Å) contacts, for the two new faces together.", "The values leave out spin–orbit coupling, which takes the crystal's gap from 0.99 to 0.69 eV, and can move both band edges. If it inverts the bands, the real face may have states that cross the gap.", "Another cut of this face, which the learned potential puts about as low or lower, wasn't calculated to the end or failed a check."]}, "run_times": {"this_property": ["The learned potential PET-OMat, first guess at the structure, which DFT may not use (10 atoms): 11 s on 4 vCPUs (Intel Xeon).", "The learned potential PET-OMat, screening and relaxations of candidate slabs, 3 runs (at most 128 atoms): from 24 s (1 face) to 3.1 min (13 faces) on 16 vCPUs (AMD EPYC), summing to 4.2 min.", "r²SCAN+rVV10 relaxation in a fixed cell, 7 runs (cell with vacuum): from 26 s (20 atoms, 15 k-points, 4 steps) to 19 min (80 atoms, 16 k-points, 7 steps) on 16 vCPUs (Intel Xeon), summing to 34 min.", "r²SCAN+rVV10 single point, 16 runs: from 16 s (20 atoms, 72 k-points) to 9.6 min (80 atoms, 33 k-points, cell with vacuum) on 16 vCPUs, summing to 43 min.", "r²SCAN+rVV10 single point, 3 runs: from 28 s (20 atoms, 8 k-points, cell with vacuum) to 38 s (10 atoms, 96 k-points) on 4 vCPUs (Intel Xeon), summing to 1.7 min.", "r²SCAN+rVV10 single point with band energies, 3 runs (cell with vacuum): from 2.1 min (30 atoms, 24 k-points, bands at 22 k-points) to 15 min (80 atoms, 33 k-points, bands at 13 k-points) on 16 vCPUs (Intel Xeon), summing to 25 min.", "r²SCAN+rVV10 single point with band energies (10 atoms, 48 k-points, bands at 1 k-point): 16 s on 4 vCPUs (Intel Xeon).", "HSE06 single point with band energies (10 atoms, 48 k-points, bands at 2 k-points): 39 s on 32 vCPUs (AMD EPYC).", "HSE06 single point, 3 runs (cell with vacuum): from 1.7 min (20 atoms, 8 k-points) to 16 min (60 atoms, 5 k-points) on 16 vCPUs (Intel Xeon), summing to 21 min.", "Together these used 34 vCPU-hours.", "These runs were for 4 cuts of its faces together."]}}